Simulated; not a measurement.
{"formula": "Zr2Sn", "space_group": "Pnma", "property": "surface energy and work function", "of": {"face": "(1 0 0)", "termination": "Zr, with Zr at 0.24 Å and Sn at 0.38 Å beneath it as cut"}, "method": {"name": "r²SCAN on a slab", "program": "dft", "known_error": "In our r²SCAN tests, work functions were 0.2 eV too low on average and up to 0.7 (37 faces of 16 crystals), and five elements' mean surface energies within 21% of measurement; compounds' are untested."}, "notes": ["The surface stress is rough: in our test on one face of a metal, it went from 0.8 to 1.9 N/m with the mesh and the thickness.", "The cut breaks 22.4 Zr–Zr (3.09 to 3.79 Å) and 17.9 Zr–Sn (3.00 to 3.26 Å) bonds per nm², for the two new faces together.", "The slab is bare and stoichiometric. A learned potential (PET-OMat) chose its cut and starting positions, from which r²SCAN relaxed it. A reconstruction may have been missed, and no other thickness was tried.", "The values leave out spin–orbit coupling."], "structure": {"cell": {"a": 5.998, "b": 4.844, "c": 9.225}, "sites": [["Zr", "4c", 0.1105, 0.25, 0.1963], ["Zr", "4c", 0.1506, 0.25, 0.5363], ["Sn", "4c", 0.1733, 0.25, 0.8662]], "relaxed_in": "r²SCAN", "starting_structure": "a calculated one from the Alexandria database", "slab": {"atoms": 24, "thickness_A": 12.0, "surface_cell": {"a": 4.84, "b": 9.22, "gamma": 90.0}}}, "values": {"surface_energy_J_per_m2": 1.68, "work_function_eV": 3.6, "tensile_surface_stress_averaged_over_directions_N_per_m": 0.7, "outer_atoms_move_out_from_slab_middle_A": {"Zr": -0.16}}, "ground_state": {"method": "r²SCAN", "program": "dft", "energy_above_hull_meV_per_atom": 35, "magnetic_order": "none"}, "run_times": {"this_property": ["The learned potential PET-OMat, first guess at the structure, which DFT may not use (12 atoms): 8 s on 4 vCPUs (AMD EPYC).", "The learned potential PET-OMat, screening and relaxations of candidate slabs, 3 runs (at most 112 atoms): from 32 s (1 face) to 4.1 min (15 faces) on 16 vCPUs (AMD EPYC), summing to 5.4 min.", "r²SCAN relaxation in a fixed cell, 4 runs (cell with vacuum, 6 steps): from 42 s (24 atoms, 56 k-points) to 88 s (24 atoms, 32 k-points) on 16 vCPUs, summing to 4.2 min.", "r²SCAN single point, 7 runs: from 13 s (12 atoms, 792 k-points) to 2.4 min (48 atoms, 30 k-points, cell with vacuum) on 16 vCPUs, summing to 6.7 min.", "Together these used 4.3 vCPU-hours.", "These runs were for 4 cuts of its faces together."]}}